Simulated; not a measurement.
{"formula": "MgRhGe", "space_group": "P4/nmm", "property": "Bader charges", "method": {"name": "r²SCAN, with Bader's analysis of the density", "program": "our DFT code", "known_error": "In our tests on over 100 crystals, our DFT code's and VASP's mean charges of an element differed by 0.01 e in the median, and by about 0.3 e at most, in perchlorates, where our DFT code's match a calculation with all the electrons."}, "notes": ["A Bader charge is not an oxidation state: in a salt it's usually smaller, and in an alloy it also counts how the atoms share the space.", "Our own script averages the atoms' charges, and gives any maximum of the density on a bond between two like atoms of a non-metal or metalloid to those atoms.", "Electrons between the atoms, as in an electride, count as an atom's unless the density has a maximum there."], "caution": "The crystal's structure or ground state is in some doubt; see the notes after the results.", "structure": {"origin_choice": 2, "cell": {"a": 4.057, "c": 6.173}, "sites": [["Mg", "2c", 0.25, 0.25, 0.3144], ["Rh", "2a", 0.75, 0.25, 0], ["Ge", "2c", 0.25, 0.25, 0.7608]], "relaxed_in": "r²SCAN", "starting_structure": "a calculated one from the Open Quantum Materials Database"}, "values": {"mean_charges_e": {"Mg": 1.59, "Rh": -0.91, "Ge": -0.68}, "mean_basin_volumes_Å3": {"Mg": 6.4, "Rh": 19.4, "Ge": 25.0}}, "ground_state": {"method": "r²SCAN", "program": "our DFT code", "energy_above_hull_meV_per_atom": 32, "magnetic_order": "none"}, "notes_on_the_results": {"notes": ["The remaining notes are on the crystal's structure and ground state.", "The crystal lies 32 meV per atom above another structure of this formula, one from Alexandria in space group Pnma."]}, "run_times": {"this_property": ["Our DFT code, r²SCAN single point with Bader charges (6 atoms, 864 k-points): 18 s on 4 vCPUs (Intel Xeon)."]}}